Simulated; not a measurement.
{"material": "amorphous SiO₂/largely crystalline HfO₂ with an oxide layer of 75% La and 25% P", "family": "dipole layers between amorphous silica and largely crystalline hafnia", "design": {"dopant": "La", "codopant": "P", "share": 25}, "added_cations_1e14_per_cm2": {"La": 5.44, "P": 1.81}, "method": "Learned potentials made this structure. NEP89 quenched the two films, and PET-MAD relaxed them, and then, with every mass set to 25 u, melted the middle of the stack at 5000 K, held it at 3200 K for 4.5 ps, cooled it to 1400 K in 9 ps and then to 100 K, and relaxed it. r²SCAN at 500 eV (PAW, Γ point, dipole correction) then relaxed it for up to 12 steps, towards 0.12 eV/Å. Atoms tagged 0 stayed where the potentials put them, and those tagged 2 moved as one body. The undoped stacks' and crystalline oxides' values were calculated beforehand in the DFT code, with the same PAW files. A threshold shift is the vacuum step of a blank, which is the same stack with a layer of HfO₂, less this stack's. In trials with P alone, no chain of bonds joined the silica to the hafnia in 3 of 16 cells. The shift of such a cell is that of two separate faces with the oxide between them, and not of a bonded gate stack.", "check_against_measurements": "This method missed its check: for six elements, differences between mean shifts were 0.32 V off, where 0.25 was allowed and predicting no change gives 0.44. That supports a large change's direction, and not its size. The other quantities are unchecked. No measured shift was compared for P.", "limits": "There is no silicon channel, gate metal or fixed charge, and the layer was put at the interface by hand. The potentials have no explicit long-range electrostatics. PET-MAD's energies favour large dipoles more than r²SCAN's do, so it probably exaggerates differences between layers. The slab's free faces can set its gap. The melt's height is fixed by an assumed volume for each oxide, which the added thickness mostly repeats.", "note": "This is one small glass. Its step scatters from glass to glass by 0.6 to 1.2 V, depending on the layer, so only the mean of many is a prediction. A state's shares are as the DFT code divides it among the atoms, and another division would give other shares.", "zero_of_the_shifts": "The blank only adds HfO₂ to HfO₂, which should shift nothing, yet its vacuum step lies 0.26 ± 0.05 V from that of the stack with no layer, for an unknown cause. So the zero of these shifts is unsure by about that much, and those from the blank were mostly more negative than the measured ones.", "threshold_shift_of_all_cells_V": {"mean": -0.515, "standard_error": 0.074, "cells": 128, "mean_from_the_stack_with_no_layer": -0.25}, "r2SCAN": {"vacuum_step_hafnia_less_silica_eV": -0.015, "slab_gap_eV": 3.635, "highest_filled_state_shares": {"O": 0.95, "Si": 0.0, "Hf": 0.05, "La": 0.0, "P": 0.0}, "lowest_empty_state_shares": {"O": 0.36, "Si": 0.02, "Hf": 0.11, "La": 0.51, "P": 0.0}, "threshold_shift_V": -1.012, "largest_force_left_eV_per_angstrom": 0.495, "dopants": {"La": {"effective_coordination_number": 5.22, "oxygen_bond_angstrom": 2.42, "share_of_its_oxygens_on_Si": 0.44, "share_of_its_oxygens_on_Hf": 0.48}, "P": {"effective_coordination_number": 3.96, "oxygen_bond_angstrom": 1.541, "share_of_its_oxygens_on_Si": 0.12, "share_of_its_oxygens_on_Hf": 0.5}}, "Si_O_Si_bridges": 42, "oxygens_on_one_Si": 12, "O_O_bonds": 0}, "structure_from_the_learned_potentials": {"cell_angstrom": [10.5, 10.5, 30.0], "elements": "O Si O Si O O O O O O Si O Si O O O O Si O Si O O O Si O O Si O O O O Si Si Si O O Si O Si O O O O O O O Si Si Si O Si O Si Si O Si O O O O Si O Si Si O O O O O O Si O O Hf O O O O O O O Hf O O Hf O O Hf Hf Hf Hf O O O O O Hf O O O O O Hf O Hf Hf Hf O Hf O Hf Hf O O O Hf O Hf Hf O O O O Hf O O O O O O Hf O O Hf O O Hf O O Hf Hf O O O O O La O O La O La O P O O O O O La O La O P La O", "tags": "1000110001011011010110111001100111110001110011100010011110000100000001001121121222111222111222112121122121211221121121122122122221122211211222111111111111111111111111", "positions_angstrom": [[0.782, 2.299, 13.453], [8.499, 0.38, 6.609], [6.005, 5.307, 8.201], [9.253, 5.872, 7.144], [6.912, 0.676, 13.034], [6.974, 3.877, 10.09], [2.183, 1.842, 8.39], [8.112, 10.235, 8.052], [0.698, 2.908, 6.469], [6.203, 8.936, 9.368], [9.8, 2.844, 7.316], [9.606, 6.789, 13.331], [1.005, 1.968, 9.482], [5.594, 0.103, 7.582], [2.98, 3.441, 12.205], [10.071, 8.768, 10.102], [1.512, 9.627, 8.058], [6.262, 8.019, 10.701], [10.091, 1.973, 8.653], [9.255, 7.343, 9.965], [2.72, 5.683, 10.719], [7.318, 10.379, 5.597], [6.768, 0.77, 10.156], [2.905, 4.078, 10.683], [5.949, 8.855, 12.047], [7.854, 5.862, 6.312], [1.434, 7.113, 6.295], [8.632, 4.723, 12.103], [2.848, 8.301, 10.028], [1.994, 0.681, 6.029], [9.397, 4.352, 7.682], [9.928, 5.652, 12.254], [10.448, 9.966, 11.136], [1.678, 3.607, 13.295], [8.977, 10.45, 11.667], [5.051, 6.905, 10.618], [5.011, 2.874, 6.394], [5.503, 6.865, 6.094], [4.252, 7.87, 6.102], [7.781, 7.391, 10.684], [10.181, 6.28, 10.768], [0.86, 0.697, 10.492], [9.069, 6.907, 8.407], [4.816, 9.271, 5.386], [1.502, 3.359, 10.187], [3.193, 7.698, 12.475], [7.469, 3.736, 11.634], [2.5, 8.381, 8.45], [2.096, 2.129, 6.785], [8.59, 2.023, 6.586], [3.472, 7.085, 11.02], [5.71, 4.23, 5.813], [5.738, 3.947, 9.077], [9.583, 3.885, 18.212], [6.248, 3.756, 12.643], [7.597, 0.849, 11.575], [0.764, 4.856, 12.761], [1.685, 7.072, 7.914], [0.053, 6.23, 6.176], [9.991, 10.393, 6.303], [1.025, 9.971, 6.528], [4.302, 3.827, 9.894], [6.66, 10.376, 8.764], [6.28, 5.552, 6.6], [3.852, 8.416, 7.568], [5.303, 1.534, 5.512], [3.381, 3.003, 6.36], [5.571, 2.79, 7.938], [1.128, 8.597, 5.7], [8.285, 2.32, 11.663], [5.718, 0.02, 5.959], [2.946, 6.941, 5.609], [1.122, 10.312, 20.982], [9.097, 9.672, 16.826], [6.436, 9.253, 22.794], [8.157, 5.183, 20.969], [6.926, 9.87, 18.497], [6.433, 4.007, 22.796], [2.08, 10.086, 17.805], [8.186, 3.68, 24.607], [8.186, 8.932, 24.608], [4.684, 5.121, 23.089], [2.32, 6.143, 18.514], [1.657, 1.628, 19.461], [10.065, 0.894, 20.398], [9.934, 9.255, 22.791], [1.192, 1.238, 24.554], [8.184, 10.37, 23.081], [3.565, 0.387, 16.268], [2.977, 0.019, 19.825], [6.233, 1.103, 17.496], [9.938, 1.28, 22.6], [4.686, 1.238, 24.554], [2.932, 4.008, 22.796], [4.613, 5.533, 20.854], [7.617, 8.19, 16.541], [4.686, 10.368, 23.082], [7.899, 7.724, 20.549], [1.183, 3.678, 24.614], [0.31, 3.503, 17.169], [4.788, 10.209, 20.89], [6.435, 6.531, 22.605], [2.934, 7.784, 24.186], [2.79, 8.44, 19.855], [2.934, 2.532, 24.181], [0.788, 1.458, 17.658], [9.935, 2.534, 24.182], [0.153, 8.264, 16.66], [1.526, 8.078, 18.142], [1.18, 8.932, 24.608], [1.185, 5.119, 23.089], [9.78, 6.477, 20.477], [9.051, 9.474, 14.625], [2.937, 1.285, 22.594], [8.27, 0.026, 20.914], [2.874, 6.508, 20.456], [4.68, 3.678, 24.61], [6.521, 6.18, 20.42], [5.897, 8.3, 17.465], [9.938, 4.004, 22.795], [8.178, 1.242, 24.552], [1.158, 5.626, 20.979], [1.191, 6.491, 24.558], [1.184, 10.371, 23.081], [5.619, 7.822, 19.444], [2.939, 6.534, 22.602], [2.933, 9.259, 22.799], [9.934, 6.53, 22.604], [8.187, 6.49, 24.56], [4.367, 0.541, 18.322], [6.639, 9.394, 20.445], [6.433, 1.281, 22.596], [4.686, 8.928, 24.608], [6.436, 7.782, 24.186], [2.455, 2.026, 16.674], [9.903, 0.036, 18.535], [9.935, 7.787, 24.184], [5.454, 9.86, 16.258], [0.139, 7.915, 19.476], [6.433, 2.533, 24.179], [8.187, 5.12, 23.087], [4.685, 6.488, 24.564], [2.574, 3.98, 14.604], [3.697, 0.836, 14.161], [3.733, 7.992, 17.214], [2.538, 6.609, 15.52], [6.819, 9.038, 14.235], [5.042, 1.854, 16.127], [0.848, 9.581, 12.432], [0.54, 8.09, 14.351], [7.863, 0.798, 16.317], [2.489, 4.41, 16.852], [0.036, 0.536, 16.01], [6.693, 4.24, 17.543], [8.229, 4.02, 17.223], [9.598, 2.561, 19.164], [3.022, 9.003, 15.042], [5.866, 4.42, 16.291], [6.559, 5.488, 18.448], [9.37, 1.313, 14.22], [9.812, 5.31, 18.854], [3.267, 9.975, 12.499], [6.328, 2.969, 18.349], [3.606, 7.688, 15.686], [4.838, 2.994, 14.173], [5.054, 7.389, 15.289]]}, "structure_after_r2SCAN": {"cell_angstrom": [10.5, 10.5, 30.0], "elements": "O Si O Si O O O O O O Si O Si O O O O Si O Si O O O Si O O Si O O O O Si Si Si O O Si O Si O O O O O O O Si Si Si O Si O Si Si O Si O O O O Si O Si Si O O O O O O Si O O Hf O O O O O O O Hf O O Hf O O Hf Hf Hf Hf O O O O O Hf O O O O O Hf O Hf Hf Hf O Hf O Hf Hf O O O Hf O Hf Hf O O O O Hf O O O O O O Hf O O Hf O O Hf O O Hf Hf O O O O O La O O La O La O P O O O O O La O La O P La O", "tags": "1000110001011011010110111001100111110001110011100010011110000100000001001121121222111222111222112121122121211221121121122122122221122211211222111111111111111111111111", "positions_angstrom": [[0.626, 2.636, 13.208], [8.499, 0.38, 6.609], [6.005, 5.307, 8.201], [9.253, 5.872, 7.144], [7.212, 0.336, 12.968], [6.982, 3.873, 10.084], [2.183, 1.842, 8.39], [8.112, 10.235, 8.052], [0.698, 2.908, 6.469], [6.155, 8.918, 9.281], [9.8, 2.844, 7.316], [9.259, 7.036, 13.175], [1.01, 1.966, 9.479], [5.594, 0.103, 7.582], [2.871, 3.831, 12.208], [10.208, 8.642, 10.075], [1.512, 9.627, 8.058], [6.182, 8.0, 10.605], [10.091, 1.973, 8.653], [9.238, 7.33, 9.955], [2.63, 5.747, 10.427], [7.318, 10.379, 5.597], [6.816, 0.735, 10.149], [2.865, 4.161, 10.614], [5.803, 8.825, 11.931], [7.854, 5.862, 6.312], [1.434, 7.113, 6.295], [8.443, 4.702, 12.278], [2.892, 8.34, 10.008], [1.994, 0.681, 6.029], [9.397, 4.352, 7.682], [9.662, 5.739, 12.302], [10.63, 9.895, 11.046], [1.547, 3.917, 13.262], [9.161, 10.452, 11.443], [5.025, 6.837, 10.522], [5.011, 2.874, 6.394], [5.503, 6.865, 6.094], [4.252, 7.87, 6.102], [7.755, 7.494, 10.668], [9.978, 6.142, 10.76], [0.98, 0.649, 10.405], [9.069, 6.907, 8.407], [4.816, 9.271, 5.386], [1.496, 3.362, 10.167], [3.12, 7.525, 12.42], [7.388, 3.648, 11.653], [2.5, 8.381, 8.45], [2.096, 2.129, 6.785], [8.59, 2.023, 6.586], [3.439, 7.049, 10.935], [5.71, 4.23, 5.813], [5.738, 3.947, 9.077], [9.862, 3.787, 17.998], [6.094, 3.54, 12.542], [7.741, 0.76, 11.525], [0.6, 5.265, 12.964], [1.685, 7.072, 7.914], [0.053, 6.23, 6.176], [9.991, 10.393, 6.303], [1.025, 9.971, 6.528], [4.291, 3.832, 9.891], [6.66, 10.376, 8.764], [6.28, 5.552, 6.6], [3.852, 8.416, 7.568], [5.303, 1.534, 5.512], [3.381, 3.003, 6.36], [5.571, 2.79, 7.938], [1.128, 8.597, 5.7], [8.289, 2.288, 11.656], [5.718, 0.02, 5.959], [2.946, 6.941, 5.609], [1.641, 10.424, 20.636], [9.526, 9.612, 16.544], [6.952, 9.337, 22.437], [8.687, 5.24, 20.573], [7.363, 9.9, 18.21], [6.95, 4.09, 22.438], [2.6, 10.139, 17.43], [8.703, 3.764, 24.249], [8.702, 9.015, 24.25], [5.2, 5.204, 22.732], [2.842, 6.291, 18.253], [1.994, 1.742, 19.067], [10.535, 1.0, 20.037], [10.451, 9.338, 22.433], [1.709, 1.322, 24.197], [8.701, 10.453, 22.724], [4.082, 0.399, 15.954], [3.466, 0.149, 19.56], [6.683, 1.155, 17.21], [10.454, 1.364, 22.242], [5.203, 1.322, 24.196], [3.448, 4.091, 22.439], [5.11, 5.581, 20.539], [8.057, 8.1, 16.309], [5.202, 10.452, 22.724], [8.408, 7.758, 20.149], [1.699, 3.762, 24.257], [0.439, 3.196, 16.884], [5.276, 10.305, 20.558], [6.951, 6.614, 22.247], [3.451, 7.868, 23.828], [3.261, 8.594, 19.52], [3.45, 2.615, 23.824], [1.33, 1.305, 17.191], [10.452, 2.618, 23.825], [0.623, 8.239, 16.333], [2.03, 8.163, 17.811], [1.697, 9.015, 24.251], [1.701, 5.202, 22.731], [10.326, 6.471, 20.096], [9.41, 9.393, 14.437], [3.454, 1.368, 22.236], [8.772, 0.055, 20.58], [3.446, 6.674, 20.159], [5.197, 3.762, 24.252], [7.017, 6.232, 20.088], [6.357, 8.342, 17.246], [10.454, 4.087, 22.438], [8.694, 1.325, 24.194], [1.713, 5.737, 20.624], [1.707, 6.574, 24.2], [1.7, 10.454, 22.723], [6.024, 7.88, 19.241], [3.456, 6.618, 22.244], [3.45, 9.342, 22.442], [10.451, 6.614, 22.247], [8.703, 6.574, 24.202], [4.832, 0.652, 18.025], [7.143, 9.436, 20.159], [6.949, 1.364, 22.238], [5.202, 9.012, 24.25], [6.952, 7.866, 23.829], [2.996, 2.134, 16.357], [10.395, 0.089, 18.187], [10.452, 7.87, 23.826], [5.915, 9.854, 16.002], [0.594, 7.946, 19.084], [6.949, 2.617, 23.822], [8.703, 5.204, 22.729], [5.201, 6.571, 24.206], [2.367, 4.197, 14.613], [3.848, 0.979, 13.939], [4.252, 8.019, 16.92], [2.889, 6.681, 15.366], [7.416, 8.511, 13.854], [5.611, 1.806, 15.71], [1.04, 9.507, 12.312], [0.873, 7.857, 14.057], [8.398, 0.85, 16.174], [2.372, 4.519, 16.881], [0.499, 0.417, 15.605], [7.014, 4.314, 17.237], [8.561, 4.108, 16.99], [9.698, 2.67, 19.148], [3.462, 9.022, 14.788], [6.246, 4.488, 15.956], [6.884, 5.585, 18.11], [9.501, 1.268, 14.072], [10.498, 5.218, 18.445], [3.644, 9.896, 12.439], [6.623, 3.054, 18.034], [4.032, 7.688, 15.412], [4.695, 3.28, 14.259], [5.397, 7.31, 14.869]]}, "run_times": ["melt and quench of 2 cells with the learned potential PET-MAD, 64 runs (166 atoms): 2,518 to 6,995 s each on 4 vCPUs (AMD EPYC, Intel Xeon).", "r²SCAN relaxation, 128 runs (166 atoms): 120 to 967 s each on 16 vCPUs (AMD EPYC, Intel Xeon).", "HSE06 single point, 4 runs (166 atoms): 465 to 1,938 s each on 16 vCPUs (AMD EPYC, Intel Xeon)."]}